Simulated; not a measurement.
{"formula": "Ca3SbN", "space_group": "P6_3/mmc", "property": "relaxed structure and formation energy", "method": {"name": "r²SCAN", "program": "dft", "known_error": "On compounds other than oxides and halides in our tests, it missed measured formation enthalpies by 0.06 eV per atom and volumes by 1.6% on average. Its competing phases and elements may have used any of our builds. Put on one zero, their energies agreed within 0.13 meV per atom in nine of ten, but about one magnetic run in fifty ended in another state."}, "notes": ["A learned potential took the relaxation's first steps, and DFT finished it. No distortion of lower symmetry was looked for, except any that an order of spins or orbitals brings, so the crystal may be unstable against one.", "The values with spin–orbit coupling rest on a further run, with no atom moved. All the others leave it out.", "The hull is built from a list of measured and predicted phases of these elements, in the same method. Most of those were relaxed by a learned potential and then loosely by DFT, which in a few left the potential's cell as it was.", "The formation energy is relative to fcc Ca, rhombohedral Sb and N₂ molecules."], "caution": "Some of these results are doubtful; see the notes after them.", "structure": {"cell": {"a": 6.84, "c": 5.949}, "sites": [["Ca", "6h", 0.8477, 0.6954, 0.25], ["Sb", "2c", "1/3", "2/3", 0.25], ["N", "2a", 0, 0, 0]], "relaxed_in": "r²SCAN", "before_relaxation": {"source": "a calculated one from the Alexandria database", "space_group": "P6_3/mmc", "cell": {"a": 6.876, "c": 5.987}, "sites": [["Ca", "6h", 0.8475, 0.695, 0.25], ["Sb", "2c", "1/3", "2/3", 0.25], ["N", "2a", 0, 0, 0]]}}, "values": {"formation_energy_eV_per_atom": -1.229, "energy_above_hull_meV_per_atom": 70, "cohesive_energy_eV_per_atom": 3.95, "band_gap_eV": 1.0, "gap_is_direct": false, "least_direct_gap_eV": 1.3, "density_g_per_cm3": 3.53, "volume_Å3_per_atom": 24.11, "magnetic_order": "none", "formation_energy_with_spin_orbit_eV_per_atom": -1.228, "band_gap_with_spin_orbit_eV": 0.96, "least_direct_gap_with_spin_orbit_eV": 1.27, "dimensions_of_bonding": 3, "is_polar": false, "nearest_neighbours_Å": {"Ca–N": 2.34, "Ca–Sb": 3.42}, "neighbours": {"Ca": "2 N at 2.34 Å (79° apart), 6 Ca (2 at 3.13 and 4 at 3.48 Å) and 4 Sb (2 at 3.42 and 2 at 3.67 Å)", "Sb": "12 Ca (6 at 3.42 and 6 at 3.67 Å) [anticuboctahedron]", "N": "6 Ca at 2.34 Å [NCa₆ octahedron, angles 84 to 96°]"}, "lowest_mixture_of_other_formulas": [{"formula": "Ca7Sb3N2", "space_group": "I4/mmm", "share_of_atoms": 0.8, "formation_energy_eV_per_atom": -1.237, "structure_is_from": "Alexandria"}, {"formula": "Ca2N", "space_group": "R-3m", "share_of_atoms": 0.2, "formation_energy_eV_per_atom": -0.897, "structure_is_from": "the Materials Project"}], "energy_above_that_mixture_meV_per_atom": -60}, "measured": ["Measured on Ca3SbN (Pm-3m): volume 22.87 Å³/atom (diffraction)."], "notes_on_the_results": {"notes": ["The crystal lies 70 meV per atom above another structure of this formula, one from the Materials Project in space group Pm-3m. That structure has a formation energy of −1.299 eV per atom and 22.7 Å³ per atom, and is listed with 5 atoms in its primitive cell. On its own mesh of k-points, that structure's gap is 0.7 eV in r²SCAN (a full calculation, which looks between those k-points, may find it up to 1 eV narrower, or closed).", "The relaxed crystal is itself among the listed phases, one built by analogy with a form of Ba₃SbN.", "No moments survive from a start with parallel spins.", "The band gap is indirect, from Γ to M. The least direct gap lies at Γ.", "Without spin–orbit coupling, a narrow gap in r²SCAN of a compound of Sb, Te, Hg or Tl can be too wide as well as too narrow."]}, "run_times": {"relaxation_and_ground_state": ["The learned potential PET-MAD, first guess at the structure, which DFT may not use (10 atoms): 21 s on 4 vCPUs (AMD EPYC).", "r²SCAN single point, 3 runs (10 atoms): from 6 s (80 k-points) to 12 s (4×4×4 k-mesh, spin-polarised) on 4 vCPUs (AMD EPYC), summing to 27 s.", "r²SCAN relaxation (10 atoms, 5×5×5 k-mesh, 5 steps): 13 s on 4 vCPUs (AMD EPYC).", "r²SCAN single point with band energies, 2 runs (10 atoms, 150 k-points): 9 s (bands at 8 k-points) and 13 s (bands at 68 k-points) on 4 vCPUs (AMD EPYC).", "r²SCAN+SOC single point with band energies (10 atoms, 80 k-points, bands at 10 k-points): 9 s on 16 vCPUs (AMD EPYC).", "Together these used 7.9 vCPU-minutes."]}}